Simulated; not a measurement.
{"formula": "Ga2GeSe", "space_group": "I-42d", "property": "point defect", "of": {"defect": "interstitial H"}, "method": {"name": "r²SCAN supercell at one k-point, searched from several starting structures in PBEsol, corrected for its size, and set against HSE06's band edges", "program": "VASP 6.6.1, with our DFT code for the band edges and the permittivity, and pydefect 0.10.1 for the correction", "known_error": "Hydrogen's levels were 0.07 eV from measured ones on average in eight semiconductors; formation energies were 0.5 eV off for Schottky and Frenkel pairs, nearly all in halides, and a like calculation of neutral oxygen vacancies was 0.8 eV off."}, "notes": ["Charges from +1 to −1 were calculated, in a supercell of 48 atoms whose images lie 10.7 Å apart. There, at one mean-value k-point, away from Γ, VASP relaxed twelve defect structures with PBEsol, and then, with r²SCAN, the best at each charge that the defect held. A relaxation stops, often at its first step in the second functional, once it is predicted to gain under 4 meV more in the first or 8 meV in the second, and that gain is counted. One that runs out of steps may have up to 50 meV left. The size correction (after Kumagai and Oba) uses a static permittivity of 15.5 to 16.4 by axis.", "H₂ is taken as no richer than at 1000 K and 1 bar, and all else is at 0 K.", "Only its likeliest places were calculated, so a lower one may have been missed. Only the nearest neighbours are listed, so longer bonds may be left out."], "structure": {"cell": {"a": 5.728, "c": 11.579}, "sites": [["Ga", "8d", 0.2283, 0.25, 0.125], ["Ge", "4a", 0, 0, 0], ["Se", "4b", 0, 0, 0.5]], "relaxed_in": "r²SCAN", "starting_structure": "a calculated one from the Alexandria database"}, "values": {"host_band_gap_eV": 1.2, "stable_charges": [1, -1], "transition_levels": [{"charges": "+1/-1", "above_valence_band_eV": 0.92, "below_conduction_band_eV": 0.28}], "formation_energy_with_fermi_level_at_valence_band_top_eV": {"+1": 0.88, "-1": 2.72}, "formation_energy_with_fermi_level_in_mid_gap_eV": 1.48, "growth_for_these_energies": {"favours_the_defect": "most", "chemical_potentials_from_elements_at_0_K_eV": {"H": -0.71}, "in_equilibrium_with": ["H₂ gas at 1000 K and 1 bar"]}}, "ground_state": {"method": "r²SCAN", "program": "our DFT code", "energy_above_hull_meV_per_atom": 0, "magnetic_order": "none"}, "notes_on_the_results": {"notes": ["Aligned by the mean electrostatic potential, HSE06's valence-band top lies 0.15 eV below r²SCAN's, and its conduction-band bottom 0.22 eV above r²SCAN's, whose gap is 0.83 eV with the supercell's settings. Unless it is said below, a deep level stays put while those edges move, so its depth changes by that edge's shift.", "The level (+1/−1) takes more than one electron at once (negative U), and there the charge 0 lies 0.27 eV higher by a hydrogen-like estimate.", "At a charge of +1, it has 1 Ge at 1.62 Å and 1 Ga at 1.69 Å. At a charge of −1, it has 2 Ga at 1.69 to 1.90 Å.", "The remaining notes are on the crystal's structure and ground state.", "At its size, the gap in r²SCAN is typically 20 to 40% too narrow, by our tests, and can be under half the real one."]}, "run_times": {"this_property": ["Our DFT code, r²SCAN single point (8 atoms, 75 k-points): 15 s on 4 vCPUs (Intel Xeon).", "Our DFT code, HSE06 single point with band energies (8 atoms, 75 k-points, bands at 1 k-point): 26 s on 16 vCPUs (AMD EPYC).", "Our DFT code, r²SCAN single point with band energies (8 atoms, 5×5×5 k-mesh, bands at 4 k-points): 10 s on 4 vCPUs (AMD EPYC).", "Our DFT code, r²SCAN DFPT Γ-point phonons, permittivity and Born charges with their ground state (8 atoms, 147 k-points, further k-points of its own for the field's response): 79 s on 16 vCPUs (AMD EPYC).", "pydefect, finite-size charge corrections, 12 runs: 2 to 3 s each on 4 vCPUs (AMD EPYC), summing to 30 s.", "Its runs, timed or not, include those on the perfect crystal, and any on an element, but not those behind its hull of competing phases."]}}